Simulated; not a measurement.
{"formula": "Ce3O4Te", "space_group": "P4/mmm", "property": "magnetic ground state among collinear orders", "method": {"name": "r²SCAN+U (U = 1 eV on Ce)", "program": "dft", "known_error": "On oxides and halides of Ce and uranium we have tested it on only two measured magnets, which are too few to give its error."}, "notes": ["The moments are spins alone, and a site's is that within a sphere whose radius is about 0.4 of its atom's shortest bond.", "A label such as Ce1 counts that element's sites, in the structure's order.", "The values with spin–orbit coupling rest on a further run, with no atom moved and the spins started along c. All the others leave it out. A small change in Ce's spin doesn't show that the coupling matters little.", "The polarisation is averaged over about 0.1 eV."], "caution": "Some of these results are doubtful; see the notes after them.", "structure": {"cell": {"a": 3.992, "c": 9.258}, "sites": [["Ce", "1a", 0, 0, 0], ["Ce", "2h", 0.5, 0.5, 0.2738], ["O", "4i", 0, 0.5, 0.1508], ["Te", "1b", 0, 0, 0.5]], "relaxed_in": "r²SCAN+U (U = 1 eV on Ce)", "starting_structure": "a calculated one from the Alexandria database"}, "values": {"magnetic_order": "ferromagnetic", "kind_of_order_is_decided_in_this_method": false, "net_moment_μB_per_formula_unit": 2.0, "magnetisation_T": 0.16, "site_moments_μB": {"Ce1": 0.53, "Ce2": 0.71, "O": -0.03, "Te": -0.04}, "spin_polarisation_at_fermi_level_percent": 100, "whole_band_gap_of_the_insulating_spin_eV": 1.85, "with_spin_orbit": {"sizes_of_spin_moments_μB": {"Ce": {"from": 0.52, "to": 0.7}}, "net_spin_moment_μB_per_formula_unit": 1.97}, "without_it_on_the_same_k_points": {"sizes_of_spin_moments_μB": {"Ce": {"from": 0.53, "to": 0.71}}, "net_spin_moment_μB_per_formula_unit": 2.0}, "list_of_orders": [{"order": "spins opposed in half of the Ce1–Ce2 pairs at 3.79 Å, half of the Ce1–Ce1 pairs at 3.99 Å, all of the Ce2–Ce2 pairs at 6.99 Å and all at 7.07 Å", "energy_meV_per_magnetic_atom": -4.0}, {"order": "spins opposed in half of the Ce1–Ce2 pairs at 3.79 Å, all of the Ce1–Ce1 pairs at 3.99 Å, all of the Ce2–Ce2 pairs at 6.99 Å and all at 7.07 Å", "energy_meV_per_magnetic_atom": -3.8}, {"order": "parallel spins", "energy_meV_per_magnetic_atom": 0}]}, "ground_state": {"method": "r²SCAN+U", "program": "dft", "energy_above_hull_meV_per_atom": 0}, "notes_on_the_results": {"notes": ["By their coarse meshes of k-points, the list's energies can be several meV off.", "The magnetic order is undecided, since the lowest states are too close to rank with confidence. One of them has opposed spins and no net moment, and the values are for another. The pairs that Te bridges at over 140° are Ce–Te–Ce at 7.03 Å (180°).", "This is the lowest state found from 19 collinear starts. The list's distances and energies, per Ce, are from rougher runs with fewer k-points, on the structure relaxed from parallel spins. With the two compared states relaxed and with the full k-points, the best other state lies 2.2 meV per Ce higher. The list leaves out further states, from +1.9 up.", "An order of the f orbitals strains the crystal by up to 0.3% and shifts atoms by up to 0.03 Å, which is averaged out in the structure that is given. Before that averaging, Ce2 has 4 O (1 at 2.28, 2 at 2.30 and 1 at 2.31 Å).", "The electrons with a U may settle in several states, and this is the lowest that a search found in this cell. The orbitals with a U have less symmetry than the starting structure, and the atoms were free to follow. The moment on Ce is the spin alone, without the orbital moment, which opposes the spin and is usually larger. A run that starts from free atoms' orbitals, with high parallel spins, ends instead in another metallic state. That lies 18 meV per atom above the lowest state that a search of the orbitals finds, with both on a starting guess that a learned potential had relaxed and DFT hadn't.", "It is a half-metal, with its gap in the minority spin.", "The crystal comes out as a metal with its U, which suits insulators: a U favours moments, and an order of charges or orbitals that would open a gap can be missed."]}}